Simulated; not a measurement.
{"formula": "MnIr3", "space_group": "Pmmn", "property": "plasma frequency and Fermi velocity", "method": {"name": "r²SCAN", "program": "The DFT code and BoltzTraP2 26.3.1", "known_error": "In our tests on 28 metals, its plasma frequencies missed the measured ones by 13% in the median and were mostly too high, most of all in the magnets Fe and FeSn, at 1.7 and 2.6 times the measured."}, "notes": ["BoltzTraP2 interpolated the bands from 2796 irreducible k-points. The sums over the Fermi surface are at 300 K, without spin–orbit coupling. The plasma frequency is Drude's, unscreened. All electrons are taken to have one mean free path λ, which isn't calculated. Correlations that make electrons heavier are left out.", "These are the figures of the magnetic order that is given, and can change much with that order.", "The remaining notes are on the crystal's structure and ground state.", "r²SCAN can give a metal moments that are too large, or that the real one lacks, and can choose the wrong order."], "caution": "The crystal's structure or ground state is in some doubt; see the notes after the results.", "values": {"plasma_frequency_eV": 3.43, "rms_fermi_velocity_1e5_m_per_s": 2.42, "resistivity_times_mean_free_path_1e-16_ohm_m2": 11.3, "lowest_plasma_frequency_eV": 1.84, "highest_plasma_frequency_eV": 4.38, "resistivity_times_mean_free_path_along_best_axis_1e-16_ohm_m2": 7.05, "resistivity_times_mean_free_path_along_worst_axis_1e-16_ohm_m2": 33.9}, "structure": {"origin_choice": 2, "cell": {"a": 4.351, "b": 5.449, "c": 4.696}, "sites": [["Mn", "2a", 0.25, 0.25, 0.1649], ["Ir", "2b", 0.25, 0.75, 0.1635], ["Ir", "4e", 0.25, 0.5011, 0.6679]], "relaxed_in": "r²SCAN", "starting_structure": "a calculated one from the Alexandria database"}, "ground_state": {"method": "r²SCAN", "program": "dft", "energy_above_hull_meV_per_atom": 58, "magnetic_order": "antiferromagnetic"}, "notes_on_the_results": {"notes": ["The plasma frequency is 4.38 eV along a, 3.57 along b and 1.84 along c, with a root mean square of 3.43. On their own k-mesh, these sums have 1.07 states per eV and atom at the Fermi level.", "The resistivity times λ is 7.05 × 10⁻¹⁶ Ω m² along a, 10.8 along b and 33.9 along c, with a harmonic mean of 11.3.", "The remaining notes are on the crystal's structure and ground state.", "Another structure of this formula, one built by analogy with a form of FeIr₃, in space group I4/mmm, lies 42 meV per atom below the crystal."]}, "run_times": {"this_property": ["r²SCAN single point with band energies, 19 runs (16 atoms, 432 k-points, spin-polarised): from 29 s (bands at 72 k-points) to 97 s (bands at 320 k-points) on 16 vCPUs (AMD EPYC), summing to 18 min.", "BoltzTraP2, band interpolation and Boltzmann transport, 5 runs (16 atoms): from 4 s (24 bands, 162 irreducible k-points) to 49 s (26 bands, 2,796 irreducible k-points) on 4 vCPUs (Intel Xeon), summing to 74 s.", "Together these used 4.8 vCPU-hours."]}}